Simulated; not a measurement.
{"formula": "Ca3Fe2O5Cl2", "space_group": "I4/mmm", "property": "band gap and magnetic moments under pressure", "method": {"name": "r²SCAN+U+rVV10 (U = 2.5 eV on Fe), from cells of slightly less and more volume with the shape and atoms relaxed, at 0 K", "program": "dft", "known_error": "In our tests of r²SCAN on nine mostly stiff crystals without moments, the gap's dE/d ln V was on average 1.0 eV from the measured one and its dE/dP 7 meV per GPa, though a soft crystal's error per GPa can be many times that, and those tests say nothing of a magnet's slopes."}, "notes": ["The remaining notes are on the crystal's structure and ground state.", "In our tests on oxides, the gap in r²SCAN with a U missed measured ones by 0.5 eV on average, and was about as often too wide as too narrow.", "r²SCAN+U+rVV10 can choose the wrong magnetic order, or give one to a crystal that really has none."], "caution": "Some of these results are doubtful; see the notes after them.", "values": {"gap_slope_with_pressure_meV_per_GPa": -5.2, "gap_slope_with_log_volume_eV": 0.39, "least_direct_gap_slope_with_log_volume_eV": 0.23, "log_moment_slope_with_log_volume": 0.06, "hydrostatic_bulk_modulus_GPa": 74.7}, "structure": {"cell": {"a": 3.859, "c": 22.872}, "sites": [["Ca", "2a", 0, 0, 0], ["Ca", "4e", 0, 0, 0.1554], ["Fe", "4e", 0, 0, 0.4179], ["O", "2b", 0, 0, 0.5], ["O", "8g", 0, 0.5, 0.0932], ["Cl", "4e", 0, 0, 0.2948]], "relaxed_in": "r²SCAN+U+rVV10 (U = 2.5 eV on Fe)", "starting_structure": "a calculated one from the Materials Project"}, "ground_state": {"method": "r²SCAN+U+rVV10", "program": "dft", "energy_above_hull_meV_per_atom": 16, "band_gap_eV": 2.64, "magnetic_order": "antiferromagnetic"}, "notes_on_the_results": {"notes": ["With 2% less and more volume (steps of 0.02 in ln V), and the shape and atoms relaxed, in the same magnetic order, the pressure changes by +1.72 and −1.27 GPa, which is a bulk modulus of 74.7 GPa. Each 1% of volume changes a by 0.14% and c by 0.73%.", "The r²SCAN+U+rVV10 gap changes by −7 meV when squeezed and by +9 meV when stretched, so dE/d ln V is 0.39 eV and dE/dP is −5.2 meV per GPa.", "The least direct gap changes by −3 meV when squeezed and by +6 meV when stretched, so its dE/d ln V is 0.23 eV and its dE/dP is −3.1 meV per GPa. The two sides differ, so that slope is rough.", "The integral of the spin density's size, which is 0.73 μB per atom, changes by −0.12% when squeezed and by +0.11% when stretched, so d ln m/d ln V is 0.06.", "A slope of under 1 eV in the volume is within the method's error, so even its sign is unsure."]}, "run_times": {"this_property": ["r²SCAN+U+rVV10 relaxation in a fixed cell, 8 runs (24 atoms, 128 k-points, spin-polarised): from 21 s (1 step) to 3.0 min (4 steps) on 16 vCPUs (AMD EPYC), summing to 10 min.", "r²SCAN+U+rVV10 single point with band energies, 3 runs (24 atoms, 128 k-points, spin-polarised): from 27 s (bands at 30 k-points) to 37 s (bands at 31 k-points) on 16 vCPUs (AMD EPYC), summing to 1.7 min.", "Together these used 3.2 vCPU-hours."]}}